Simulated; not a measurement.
{"material": "Ni(111) on Nb₂O₅(110) (B-type pentoxide structure)", "family": "metal films on oxides and halides", "design": {"metal": "Ni(111)", "substrate": "Nb2O5(110)"}, "interface": "Ni(111) on Nb₂O₅(110) (B-type pentoxide structure)", "metal_structure": "fcc", "model": "A clean film on a clean face, at 0 K. It is strained to a common cell with at least six of its atoms to a layer, and never to a smaller one or a multiple of that, even where the two lattices match, so it usually meets the face at many different sites. The work of adhesion is the work to part them, or twice the metal's surface energy if that is less. The contact angle follows from it by the Young–Dupré equation.", "method": "r²SCAN+rVV10 with PAW at 450 eV, in the DFT code. The learned potential PET-MAD searched for the face's reconstruction and the film's placing, and DFT relaxed the lowest that it found, with the ceramic's lower half held and the film's outer layers rigid. There is no dipole correction. Each material's crystal and surface energy, and an insulator's band edges, were calculated once beforehand, and aren't among this design's timed runs.", "check_against_measurements": {"summary": "The work of adhesion was compared with published wetting, mostly read at second hand (Harding 1970, Ogino 1973, Li 1992, Gladkikh 2015, and others). Nearly all is of liquid drops, whose works were divided by 0.78, the median ratio of the liquids' measured tensions to the calculated surface energies. On 46 pairs, changes were 0.73 J/m² off, against 0.84 for predicting none, but changes of substrate alone were no better than predicting none, and Fe, Co and Ni on silica came out about 1 J/m² too low. So the least change is supported only for a change of metal. A single contact angle, fitted to all pairs, does better, at 0.60. Pairs that reacted in the laboratory were left out, though some are allowed here, such as Ti on MgO. The angle was not scored, and the height and the barrier are unchecked. Three pairs that were found later, on Y₂O₃ and BaTiO₃, were missed by 0.4 to 0.6 J/m², and leave those figures nearly as they are. Only 16 of the listed crystals were compared, so the rest are unchecked, as are films of Sb, Bi and compounds.", "properties": {"work of adhesion": {"bar": "missed, with an error in a change of 0.73 J/m² where at most 0.45 was allowed, and 73% of signs right where 80% were needed", "least_change_taken_as_resolved": "0.8 J/m²"}}, "failed": {"a work of adhesion's change between two substrates": "an error in a change of 0.68 J/m², against a bar of 0.45 and 0.60 for predicting no change"}}, "known_limit": "The work to part is the strained film's, while the metal's surface energy is the unstrained one. The contact angle, the cap on the work of adhesion and any interface energy therefore mix the two, and may be biased where the strain changes the film's area by over 5%, as it does in this cell. The size of that bias wasn't calculated.", "warnings": ["The pair was screened for reactions by a potential with no spin, which can miss this metal's.", "There is no Hubbard U, and no spin unless the metal is a magnet, so electrons that pass to the oxide's cations are poorly described."], "work_of_adhesion_J_per_m2": 1.36, "work_to_part_J_per_m2": 1.36, "work_to_part_before_sides_relax_J_per_m2": 1.91, "work_to_part_by_PET_MAD_J_per_m2": 1.06, "given_back_as_sides_relax_J_per_m2": {"film": 0.1, "ceramic": 0.44}, "contact_angle_degrees": 117, "metal_surface_energy_J_per_m2": 2.47, "ceramic_surface_energy_mean_of_both_faces_J_per_m2": 1.24, "first_layer_above_highest_ceramic_atom_angstrom": 1.73, "first_layer_to_nearest_ceramic_atom": {"Ni–O": {"least_angstrom": 1.92, "mean_angstrom": 2.53, "film_atoms": 13, "film_atoms_near_the_least": 6, "near_means_within_angstrom": 0.35}, "Ni–Nb": {"least_angstrom": 2.34, "mean_angstrom": 3.15, "film_atoms": 13, "film_atoms_near_the_least": 2, "near_means_within_angstrom": 0.35}}, "in_the_top_angstrom_of_a_cell_of_the_bare_face": "2 O and 1 Nb", "area_angstrom2": 73.6, "film_principal_strains": [0.0595, 0.0268], "angle_as_laid_between_film_shortest_in_plane_bond_and_face_shortest_repeat_degrees": 23.9, "k_mesh": [4, 3, 1], "electron_barrier_with_HSE06_edges_eV": 1.1, "ceramic_HSE06_gap_on_its_mesh_eV": 4.18, "barrier_range_over_the_middle_atoms_eV": 0.73, "barrier_definition": "The bulk's HSE06 conduction edge, lined up on the electrostatic potential at the slab's middle atoms, less the slab's r²SCAN+rVV10 Fermi level. The range is the span of those atoms' line-ups. That span is between single sites of a thin, relaxed slab, and isn't the mean's error. In 173 test designs the innermost atoms alone moved the mean by at most about 0.25 eV.", "bulk_HSE06_and_r2SCAN_edges_seconds_on_16_CPUs": 34, "crystals": ["Nb₂O₅ is indexed in C2/c, with a = 12.775 Å, b = 4.868 Å, c = 5.549 Å, β = 105.1°, as DFT relaxed it. It started from the Crystallography Open Database's entry 1528678, which PET-MAD relaxed first."], "structure_relaxed_by_PET_MAD": {"cell_angstrom": [[-1.66, 6.631, 0.0], [-11.097, 0.0, 0.0], [0.0, 0.0, 27.07]], "elements": ["O", "O", "Nb", "Nb", "O", "O", "O", "O", "O", "O", "Nb", "Nb", "O", "O", "O", "O", "Nb", "Nb", "O", "O", "O", "O", "O", "O", "Nb", "Nb", "O", "O", "O", "O", "Nb", "Nb", "O", "O", "O", "O", "O", "O", "Nb", "Nb", "O", "O", "O", "O", "Nb", "Nb", "O", "O", "O", "O", "O", "O", "Nb", "Nb", "O", "O", "Ni", "Ni", "Ni", "Ni", "Ni", "Ni", "Ni", "Ni", "Ni", "Ni", "Ni", "Ni", "Ni", "Ni", "Ni", "Ni", "Ni", "Ni", "Ni", "Ni", "Ni", "Ni", "Ni", "Ni", "Ni", "Ni", "Ni", "Ni", "Ni", "Ni", "Ni", "Ni", "Ni", "Ni", "Ni", "Ni", "Ni", "Ni", "Ni", "Ni", "Ni", "Ni", "Ni", "Ni", "Ni", "Ni", "Ni", "Ni", "Ni", "Ni", "Ni", "Ni"], "positions_angstrom": [[-5.897, 4.59, 5.5], [-11.446, 4.59, 5.5], [-5.351, 2.82, 6.123], [-10.9, 2.82, 6.123], [-5.31, 0.98, 5.635], [-10.859, 0.98, 5.635], [-2.848, 0.565, 6.574], [-8.396, 0.565, 6.574], [-3.672, 3.055, 6.653], [-9.22, 3.055, 6.653], [-6.205, 6.073, 6.728], [-11.754, 6.073, 6.728], [-0.984, 2.692, 7.504], [-6.533, 2.692, 7.504], [-2.113, 5.454, 7.614], [-7.662, 5.454, 7.614], [-2.621, 1.779, 7.975], [-8.17, 1.779, 7.975], [-4.952, 5.135, 8.11], [-10.501, 5.135, 8.11], [-4.486, 0.92, 8.455], [-10.035, 0.92, 8.455], [-1.688, 0.566, 9.093], [-7.237, 0.566, 9.093], [-3.516, 5.09, 9.238], [-9.064, 5.09, 9.238], [-3.047, 3.235, 9.247], [-8.596, 3.235, 9.247], [-5.78, 2.898, 10.322], [-11.336, 2.909, 10.274], [-5.422, 1.109, 10.169], [-10.967, 1.119, 10.168], [-1.634, 5.554, 10.259], [-7.202, 5.53, 10.324], [-4.386, 5.236, 10.992], [-9.932, 5.255, 10.983], [-3.889, 1.075, 11.244], [-9.446, 1.088, 11.272], [-6.33, 4.386, 11.558], [-11.856, 4.425, 11.489], [-1.132, 0.713, 11.744], [-6.693, 0.749, 11.766], [-2.32, 3.589, 12.167], [-7.797, 3.446, 12.29], [-2.718, 0.146, 12.454], [-8.259, 0.15, 12.476], [-5.143, 3.208, 13.007], [-10.747, 3.151, 12.884], [-6.045, 5.666, 12.881], [-11.607, 5.651, 12.863], [-3.591, 5.47, 14.02], [-9.098, 5.379, 13.754], [-3.49, 3.451, 13.62], [-9.153, 3.418, 13.622], [-2.95, 1.495, 13.848], [-8.552, 1.369, 14.05], [-13.387, 8.855, 15.744], [-15.444, 10.292, 15.916], [-9.043, 8.308, 15.641], [-11.104, 9.827, 15.963], [-13.185, 11.34, 15.724], [-13.607, 6.184, 15.581], [-4.63, 7.848, 15.698], [-6.752, 9.273, 15.775], [-8.742, 10.808, 15.784], [-9.142, 5.644, 15.639], [-11.327, 7.352, 15.607], [-4.793, 5.208, 15.627], [-6.889, 6.73, 15.743], [-12.742, 7.411, 17.548], [-14.841, 8.93, 17.7], [-8.367, 6.947, 17.608], [-10.454, 8.422, 17.694], [-12.616, 10.028, 17.697], [-14.626, 11.59, 17.674], [-3.961, 6.445, 17.608], [-6.055, 7.961, 17.652], [-8.199, 9.457, 17.652], [-10.213, 11.086, 17.699], [-10.647, 5.937, 17.597], [-5.891, 10.526, 17.678], [-6.22, 5.42, 17.627], [-12.138, 6.128, 19.569], [-14.228, 7.658, 19.569], [-7.742, 5.618, 19.569], [-9.832, 7.148, 19.569], [-11.923, 8.678, 19.569], [-14.013, 10.208, 19.569], [-3.346, 5.108, 19.569], [-5.437, 6.638, 19.569], [-7.527, 8.168, 19.569], [-9.617, 9.698, 19.569], [-11.708, 11.228, 19.569], [-5.221, 9.188, 19.569], [-7.312, 10.718, 19.569], [-13.388, 8.848, 21.57], [-15.478, 10.378, 21.57], [-8.992, 8.338, 21.57], [-11.082, 9.868, 21.57], [-13.173, 11.398, 21.57], [-13.603, 6.298, 21.57], [-4.596, 7.828, 21.57], [-6.687, 9.358, 21.57], [-8.777, 10.888, 21.57], [-9.207, 5.788, 21.57], [-11.298, 7.318, 21.57], [-4.811, 5.278, 21.57], [-6.902, 6.808, 21.57]]}, "structure_relaxed_by_DFT": {"cell_angstrom": [[-1.66, 6.631, 0.0], [-11.097, 0.0, 0.0], [0.0, 0.0, 27.07]], "elements": ["O", "O", "Nb", "Nb", "O", "O", "O", "O", "O", "O", "Nb", "Nb", "O", "O", "O", "O", "Nb", "Nb", "O", "O", "O", "O", "O", "O", "Nb", "Nb", "O", "O", "O", "O", "Nb", "Nb", "O", "O", "O", "O", "O", "O", "Nb", "Nb", "O", "O", "O", "O", "Nb", "Nb", "O", "O", "O", "O", "O", "O", "Nb", "Nb", "O", "O", "Ni", "Ni", "Ni", "Ni", "Ni", "Ni", "Ni", "Ni", "Ni", "Ni", "Ni", "Ni", "Ni", "Ni", "Ni", "Ni", "Ni", "Ni", "Ni", "Ni", "Ni", "Ni", "Ni", "Ni", "Ni", "Ni", "Ni", "Ni", "Ni", "Ni", "Ni", "Ni", "Ni", "Ni", "Ni", "Ni", "Ni", "Ni", "Ni", "Ni", "Ni", "Ni", "Ni", "Ni", "Ni", "Ni", "Ni", "Ni", "Ni", "Ni", "Ni", "Ni"], "positions_angstrom": [[-5.897, 4.59, 5.5], [-11.446, 4.59, 5.5], [-5.351, 2.82, 6.123], [-10.9, 2.82, 6.123], [-5.31, 0.98, 5.635], [-10.859, 0.98, 5.635], [-2.848, 0.565, 6.574], [-8.396, 0.565, 6.574], [-3.672, 3.055, 6.653], [-9.22, 3.055, 6.653], [-6.205, 6.073, 6.728], [-11.754, 6.073, 6.728], [-0.984, 2.692, 7.504], [-6.533, 2.692, 7.504], [-2.113, 5.454, 7.614], [-7.662, 5.454, 7.614], [-2.621, 1.779, 7.975], [-8.17, 1.779, 7.975], [-4.952, 5.135, 8.11], [-10.501, 5.135, 8.11], [-4.486, 0.92, 8.455], [-10.035, 0.92, 8.455], [-1.688, 0.566, 9.093], [-7.237, 0.566, 9.093], [-3.516, 5.09, 9.238], [-9.064, 5.09, 9.238], [-3.047, 3.235, 9.247], [-8.596, 3.235, 9.247], [-5.76, 2.909, 10.332], [-11.314, 2.923, 10.227], [-5.413, 1.111, 10.183], [-10.955, 1.121, 10.173], [-1.642, 5.556, 10.233], [-7.208, 5.517, 10.32], [-4.384, 5.218, 10.974], [-9.933, 5.239, 10.949], [-3.897, 1.054, 11.223], [-9.448, 1.068, 11.248], [-6.329, 4.389, 11.572], [-11.857, 4.412, 11.46], [-1.13, 0.736, 11.706], [-6.699, 0.756, 11.739], [-2.314, 3.564, 12.085], [-7.777, 3.445, 12.288], [-2.681, 0.142, 12.476], [-8.237, 0.124, 12.49], [-5.168, 3.207, 13.119], [-10.804, 3.145, 12.869], [-6.052, 5.692, 12.871], [-11.617, 5.647, 12.831], [-3.592, 5.502, 13.887], [-9.114, 5.368, 13.679], [-3.461, 3.491, 13.576], [-9.192, 3.385, 13.583], [-2.92, 1.528, 13.771], [-8.578, 1.384, 13.956], [-13.402, 8.864, 15.692], [-15.473, 10.324, 15.86], [-9.066, 8.328, 15.636], [-11.119, 9.872, 15.904], [-13.22, 11.366, 15.665], [-13.615, 6.227, 15.585], [-4.648, 7.876, 15.672], [-6.806, 9.333, 15.675], [-8.779, 10.858, 15.744], [-9.179, 5.684, 15.626], [-11.343, 7.368, 15.601], [-4.813, 5.267, 15.628], [-6.91, 6.772, 15.678], [-12.776, 7.457, 17.556], [-14.858, 8.979, 17.676], [-8.393, 6.981, 17.594], [-10.48, 8.466, 17.678], [-12.621, 10.054, 17.675], [-14.651, 11.61, 17.652], [-3.987, 6.483, 17.604], [-6.091, 8.006, 17.617], [-8.206, 9.502, 17.628], [-10.241, 11.104, 17.683], [-10.689, 5.975, 17.582], [-5.906, 10.557, 17.649], [-6.261, 5.454, 17.611], [-12.157, 6.158, 19.575], [-14.248, 7.688, 19.575], [-7.761, 5.648, 19.575], [-9.852, 7.178, 19.575], [-11.942, 8.708, 19.575], [-14.032, 10.238, 19.575], [-3.365, 5.138, 19.575], [-5.456, 6.668, 19.575], [-7.546, 8.198, 19.575], [-9.636, 9.728, 19.575], [-11.727, 11.258, 19.575], [-5.241, 9.218, 19.575], [-7.331, 10.748, 19.575], [-13.407, 8.878, 21.576], [-15.498, 10.408, 21.576], [-9.011, 8.368, 21.576], [-11.102, 9.898, 21.576], [-13.192, 11.428, 21.576], [-13.622, 6.328, 21.576], [-4.616, 7.858, 21.576], [-6.706, 9.388, 21.576], [-8.796, 10.918, 21.576], [-9.226, 5.818, 21.576], [-11.317, 7.348, 21.576], [-4.831, 5.308, 21.576], [-6.921, 6.838, 21.576]]}, "run_times": ["search of a film's placings with PET-MAD (108 atoms): 167 s on 16 vCPUs (AMD EPYC).", "r²SCAN+rVV10 relaxation of a slab (108 atoms): 636 s on 60 vCPUs (AMD EPYC).", "r²SCAN+rVV10 relaxation of a slab, 4 runs (52 to 56 atoms): 112 to 390 s each on 16 vCPUs (AMD EPYC, Intel Xeon).", "r²SCAN+rVV10 levels of a slab (108 atoms): 115 s on 60 vCPUs (Intel Xeon)."]}